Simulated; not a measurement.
{"formula": "LiTbP4O12", "space_group": "C2/c", "property": "electric field gradients and quadrupole couplings", "method": {"name": "r²SCAN", "program": "our DFT code", "known_error": "In our tests on 74 crystals, 83 quadrupole couplings of various elements lay typically 10% from the measured ones, and within 25% four times in five, though small ones can be far off."}, "notes": ["The gradients are for atoms at rest. Vzz is the tensor's principal value of largest size. A coupling is the size of eQVzz/h, for the isotope's tabulated quadrupole moment Q (Stone, IAEA, INDC(NDS)-0833, 2021). A site's number counts its element's sites in the structure's order.", "Any hyperfine field from the 4f moments of Tb is left out.", "The remaining notes are on the crystal's structure and ground state.", "Tb is calculated as trivalent, with its 4f electrons held in the core, so their moment and levels are left out. Its PAW file is pslibrary's, regenerated with an added f projector that was set by agreement with VASP.", "Tb's filled 4f level can really lie above the anions' bands, and narrow the gap greatly.", "The gap in r²SCAN is usually too narrow, unless a real 4f level lies inside it."], "caution": "Some of these results are doubtful; see the notes after them.", "values": {"sites": {"Li": {"Vzz_1e21_V_per_m2": -0.168, "asymmetry": 0.28, "Vzz_axis": "along b", "isotope": "7Li", "quadrupole_coupling_size_MHz": 0.162, "highest_NQR_line_MHz": 0.082}, "Tb": {"Vzz_1e21_V_per_m2": null}, "P1": {"Vzz_1e21_V_per_m2": -6.83, "asymmetry": 0.64}, "P2": {"Vzz_1e21_V_per_m2": -7.19, "asymmetry": 0.63}, "O1": {"Vzz_1e21_V_per_m2": 8.78, "asymmetry": 0.3, "isotope": "17O", "quadrupole_coupling_size_MHz": 5.43, "highest_NQR_line_MHz": 1.6}, "O2": {"Vzz_1e21_V_per_m2": 8.67, "asymmetry": 0.17, "isotope": "17O", "quadrupole_coupling_size_MHz": 5.37, "highest_NQR_line_MHz": 1.6}, "O3": {"Vzz_1e21_V_per_m2": 8.66, "asymmetry": 0.05, "isotope": "17O", "quadrupole_coupling_size_MHz": 5.36, "highest_NQR_line_MHz": 1.61}, "O4": {"Vzz_1e21_V_per_m2": 8.17, "asymmetry": 0.25, "isotope": "17O", "quadrupole_coupling_size_MHz": 5.06, "highest_NQR_line_MHz": 1.5}, "O5": {"Vzz_1e21_V_per_m2": 13.1, "asymmetry": 0.36, "isotope": "17O", "quadrupole_coupling_size_MHz": 8.14, "highest_NQR_line_MHz": 2.38}, "O6": {"Vzz_1e21_V_per_m2": 13.7, "asymmetry": 0.32, "isotope": "17O", "quadrupole_coupling_size_MHz": 8.49, "highest_NQR_line_MHz": 2.5}}}, "structure": {"cell": {"a": 16.279, "b": 7.021, "c": 9.6, "beta": 126.14}, "sites": [["Li", "4e", 0, 0.2064, 0.25], ["Tb", "4e", 0, 0.7033, 0.25], ["P", "8f", 0.1374, 0.9471, 0.6602], ["P", "8f", 0.1463, 0.3493, 0.5969], ["O", "8f", 0.0648, 0.0032, 0.2025], ["O", "8f", 0.0704, 0.4147, 0.4161], ["O", "8f", 0.113, 0.2172, 0.0439], ["O", "8f", 0.1283, 0.3847, 0.7295], ["O", "8f", 0.1568, 0.1245, 0.5802], ["O", "8f", 0.2449, 0.079, 0.3428]], "relaxed_in": "r²SCAN", "starting_structure": "a measured one from the Crystallography Open Database"}, "ground_state": {"method": "r²SCAN", "program": "our DFT code", "energy_above_hull_meV_per_atom": 0, "magnetic_order_without_4f_moments": "none"}, "notes_on_the_results": {"notes": ["In 10²¹ V/m², Vzz comes out as −6.09 (asymmetry 0.91) at Tb. That isn't given as a value, since the 4f electrons are frozen as a round shell, which leaves out their own gradient.", "Where the asymmetry is near 1, Vzz's sign and axis say little."]}, "run_times": {"this_property": ["Our DFT code, r²SCAN single point with electric field gradients (36 atoms, 96 k-points): 20 s on 16 vCPUs (AMD EPYC)."]}}